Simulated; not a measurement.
{"formula": "Ti6VRh5", "space_group": "Cmmm", "property": "Bader charges", "method": {"name": "r²SCAN, with Bader's analysis of the density", "program": "our DFT code", "known_error": "In our tests on over 100 crystals, our DFT code's and VASP's mean charges of an element differed by 0.01 e in the median, and by about 0.3 e at most, in perchlorates, where our DFT code's match a calculation with all the electrons."}, "notes": ["Sites are numbered by element in the order of the structure's list, and are given only where an element's atoms differ by 0.05 e or more.", "A Bader charge is not an oxidation state: in a salt it's usually smaller, and in an alloy it also counts how the atoms share the space.", "Our own script averages the atoms' charges, and gives any maximum of the density on a bond between two like atoms of a non-metal or metalloid to those atoms.", "Electrons between the atoms, as in an electride, count as an atom's unless the density has a maximum there."], "values": {"mean_charges_e": {"Ti": 1.33, "V": -0.1, "Rh": -1.58}, "charges_of_unlike_sites_e": {"Ti1": 1.28, "Ti2": 1.35, "Rh1": -1.66, "Rh2": -1.73, "Rh3": -1.38}, "mean_basin_volumes_Å3": {"Ti": 9.9, "V": 14.1, "Rh": 20.4}}, "structure": {"cell": {"a": 4.318, "b": 12.947, "c": 6.277}, "sites": [["Ti", "4k", 0, 0, 0.2448], ["Ti", "8n", 0, 0.3362, 0.2465], ["V", "2b", 0.5, 0, 0], ["Rh", "2c", 0.5, 0, 0.5], ["Rh", "4i", 0, 0.1686, 0], ["Rh", "4j", 0, 0.1672, 0.5]], "relaxed_in": "r²SCAN", "starting_structure": "a calculated one from the Alexandria database"}, "ground_state": {"method": "r²SCAN", "program": "our DFT code", "energy_above_hull_meV_per_atom": 0, "magnetic_order": "none"}, "run_times": {"this_property": ["Our DFT code, r²SCAN single point with Bader charges (12 atoms, 480 k-points): 45 s on 4 vCPUs (AMD EPYC)."]}}